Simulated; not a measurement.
{"formula": "MnFeGa", "space_group": "P6_3/mmc", "property": "relaxed structure and formation energy", "method": {"name": "r²SCAN", "program": "dft", "known_error": "On magnetic metals in our tests, it missed measured formation enthalpies by 0.08 eV per atom and volumes by 2% on average. Its competing phases and elements may have used any of our builds. Put on one zero, their energies agreed within 0.13 meV per atom in nine of ten, but about one magnetic run in fifty ended in another state."}, "notes": ["A learned potential took the relaxation's first steps, and DFT finished it. No distortion of lower symmetry was looked for, except any that an order of spins or orbitals brings, so the crystal may be unstable against one.", "The hull is built from a list of measured and predicted phases of these elements, in the same method. Most of those were relaxed by a learned potential and then loosely by DFT, which in a few left the potential's cell as it was.", "In our tests the cohesive energies of 22 transition metals missed by 0.4 eV per atom on average, and a compound carries its elements' errors in proportion.", "The states at the Fermi level are averaged over about 0.1 eV.", "The formation energy is relative to antiferromagnetic δ-Mn (lower in r²SCAN than its usual form), ferromagnetic bcc Fe and α-Ga.", "r²SCAN puts the magnetic metals Cr, Fe and Co too low in energy beside many of their compounds, so one that has been made can seem unstable, most of all where that element is among its competing phases. In our tests, the formation energies of CoSb, Co₂P, Zr₂Co, HfCo₂, FeGe, FeSi and Cr₃Si lay about 0.1 to 0.2 eV per atom above measured ones, but those of Pt's alloys with Cr or Fe (CrPt₃, FePt, FePt₃ and Fe₃Pt) lay about as far below.", "r²SCAN can give a metal moments that are too large, or that the real one lacks, and can choose the wrong order.", "r²SCAN's large moments on Mn made several metals' volumes over 5% too large in our tests."], "caution": "Some of these results are doubtful; see the notes after them.", "values": {"formation_energy_eV_per_atom": -0.101, "energy_above_hull_meV_per_atom": 72, "cohesive_energy_eV_per_atom": 3.68, "band_gap_eV": 0.0, "states_at_fermi_level_per_eV_per_atom": 0.22, "unenhanced_sommerfeld_coefficient_mJ_per_K2_per_mol_of_atoms": 0.51, "density_g_per_cm3": 7.5, "volume_Å3_per_atom": 13.32, "magnetic_order": "ferromagnetic", "kind_of_order_is_decided_in_this_method": true, "net_moment_μB_per_formula_unit": 5.99, "dimensions_of_bonding": 3, "is_polar": false, "nearest_neighbours_Å": {"Fe–Ga": 2.44, "Mn–Mn": 2.59}, "neighbours": {"Mn": "2 Mn at 2.59 Å, 6 Ga at 2.76 Å and 6 Fe at 2.76 Å", "Fe": "5 Ga (3 at 2.44 and 2 at 2.59 Å) and 6 Mn at 2.76 Å", "Ga": "5 Fe (3 at 2.44 and 2 at 2.59 Å) and 6 Mn at 2.76 Å"}, "shortest_distances_of_other_pairs_Å": {"Fe–Fe": 3.56, "Ga–Ga": 3.56}, "lowest_mixture_of_other_formulas": [{"formula": "Fe3Ga", "space_group": "Pm-3m", "share_of_atoms": 0.444, "formation_energy_eV_per_atom": -0.126, "structure_is_from": "the Materials Project"}, {"formula": "MnGa", "space_group": "P4/mmm", "share_of_atoms": 0.333, "formation_energy_eV_per_atom": -0.236, "structure_is_from": "the Materials Project"}, {"formula": "Mn3Ga", "space_group": "I4/mmm", "share_of_atoms": 0.222, "formation_energy_eV_per_atom": -0.172, "structure_is_from": "the Materials Project"}], "energy_above_that_mixture_meV_per_atom": 72}, "structure": {"cell": {"a": 4.218, "c": 5.188}, "sites": [["Mn", "2a", 0, 0, 0], ["Fe", "2c", "1/3", "2/3", 0.25], ["Ga", "2d", "1/3", "2/3", 0.75]], "relaxed_in": "r²SCAN", "before_relaxation": {"source": "a calculated one from the Open Quantum Materials Database", "space_group": "P6_3/mmc", "cell": {"a": 4.179, "c": 5.127}, "sites": [["Mn", "2a", 0, 0, 0], ["Fe", "2c", "1/3", "2/3", 0.25], ["Ga", "2d", "1/3", "2/3", 0.75]]}}, "notes_on_the_results": {"notes": ["Another structure of this formula, one from OQMD in space group Pnma, lies 60 meV per atom below the crystal. That structure has a formation energy of −0.160 eV per atom and 13.2 Å³ per atom, and is listed with 12 atoms in its primitive cell. On its own mesh of k-points, that structure's gap is zero in r²SCAN."]}, "run_times": {"relaxation_and_ground_state": ["The learned potential PET-OMat, first guess at the structure, which DFT may not use (6 atoms): 8 s on 4 vCPUs (AMD EPYC).", "r²SCAN single point, 11 runs (spin-polarised): from 6 s (6 atoms, 567 k-points, light settings) to 37 s (6 atoms, 1,152 k-points) on 4 vCPUs (Intel Xeon), summing to 2.5 min.", "r²SCAN single point, 4 runs (spin-polarised, light settings): from 5 s (12 atoms, 350 k-points) to 13 s (24 atoms, 252 k-points) on 16 vCPUs (AMD EPYC), summing to 31 s.", "r²SCAN relaxation, 7 runs (spin-polarised): from 7 s (6 atoms, 648 k-points, 6 steps) to 20 s (24 atoms, 120 k-points, 6 steps) on 16 vCPUs, summing to 80 s.", "r²SCAN single point, 2 runs (6 atoms, 567 k-points, spin-polarised, light settings): 25 to 33 s each on 4 vCPUs (Intel Xeon).", "r²SCAN single point with band energies (6 atoms, 1,440 k-points, bands at 228 k-points, spin-polarised): 7 s on 16 vCPUs (AMD EPYC).", "Together these used 46 vCPU-minutes."]}}